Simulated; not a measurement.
{"formula": "K2GaI3", "space_group": "Immm", "property": "band gap", "method": {"name": "HSE06, without phonons or spin–orbit coupling, but for the values that name the coupling", "program": "dft", "known_error": "In our tests on 31 oxides and halides of Zn, Cd, Ga, In, Ge, Sn or Sb, HSE06's gap was nearly always narrower than the measured one, by 0.55 eV on average."}, "notes": ["HSE06's band edges were sought on its k-mesh, at points where the ground state's bands lie at or near their edges, and where its own levels pointed to a narrower gap. So a place that symmetry doesn't fix is usually taken from those bands, and is only rough.", "The change that spin–orbit coupling makes to the gap is from HSE06 made self-consistent with it.", "Coordinates of k are in the reciprocal axes of the conventional cell."], "values": {"band_gap_eV": 3.49, "gap_type": "indirect", "valence_top_at": "near k = (0.2, 0.5, 0.5)", "conduction_bottom_at": "zone-boundary point k = (0.5, 0.5, 0)", "least_direct_gap_eV": 3.57, "least_direct_gap_at": "zone-boundary point k = (0.5, 0.5, 0)", "band_gap_with_spin_orbit_eV": 3.42, "least_direct_gap_with_spin_orbit_eV": 3.5}, "structure": {"cell": {"a": 4.84, "b": 6.85, "c": 14.573}, "sites": [["K", "4i", 0, 0, 0.3314], ["Ga", "2a", 0, 0, 0], ["I", "2d", 0.5, 0, 0.5], ["I", "4j", 0.5, 0, 0.1572]], "relaxed_in": "r²SCAN+rVV10", "starting_structure": "a calculated one from the Alexandria database"}, "ground_state": {"method": "r²SCAN+rVV10", "program": "dft", "energy_above_hull_meV_per_atom": 76, "band_gap_eV": 3.04, "band_gap_with_spin_orbit_eV": 2.97, "magnetic_order": "none"}, "run_times": {"this_property": ["HSE06 single point with band energies, 2 runs (6 atoms): 9 s (16 k-points, bands at 1 k-point) and 13 s (32 k-points, bands at 3 k-points) on 16 vCPUs (Intel Xeon).", "HSE06+SOC single point with band energies (6 atoms, 16 k-points, bands at 1 k-point): 29 s on 16 vCPUs (AMD EPYC).", "Together these used 14 vCPU-minutes."]}}